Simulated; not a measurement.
{"formula": "InMoSbO6", "space_group": "P4_2nm", "property": "orbital make-up of the electronic states", "method": {"name": "r²SCAN, with Löwdin's projections of the states", "program": "our DFT code", "known_error": "In our tests on 61 crystals, our DFT code and VASP agreed within 0.05 eV on a centre and 1 point on a share nine times in ten, but another choice of orbitals often changes a share by 10 to 60% of itself, and typically moves a centre by 0.1 eV, or by 0.3 for an early metal's d and 0.7 for a metal's p."}, "notes": ["Our DFT code projects the states on free atoms' orbitals, made orthogonal by Löwdin's method, and our own script averages over energy, so counts and shares are approximate.", "A shell's centre is the mean energy of the middle 80% of its filled states, over all its element's atoms, and its marks are the means around their 10% and 90% points. Its count includes its share of the bonds, so a formally empty shell has one too.", "What a shell has below the lowest energy that is counted, as in the 2s bands of N, O and F, is left out, so its count can be short.", "Energies are from the valence-band top, and states are counted down to −12 eV, or −17 for In 5s and Sb 5s. A shell may have gaps between its marks, so its centre is a mean and needn't be a level. Weight in a distant band can pull a mark far out, and the centre too.", "The shares of the highest filled and the lowest empty state are means over any states that are degenerate with them. Those within 0.3 eV can differ, since a flatter band nearby can outweigh that state.", "The rest of the states lies in shells that aren't named, such as most elements' outer s, or in no orbital, as between the atoms. Most metals' empty p shells aren't projected on, so their neighbours' counts and shares take in part of that weight.", "These states are calculated without spin–orbit coupling, which would split In 5p and Sb 5p.", "The remaining notes are on the crystal's structure and ground state.", "r²SCAN can choose the wrong magnetic order, or give one to a crystal that really has none."], "caution": "The crystal's structure or ground state is in some doubt; see the notes after the results.", "values": {"filled_shells": {"In 5s": {"electrons_per_atom": 0.5, "centre_eV": -7.29, "lower_mark_eV": -9.0, "upper_mark_eV": -3.6}, "In 5p": {"electrons_per_atom": 0.7, "centre_eV": -5.77, "lower_mark_eV": -7.7, "upper_mark_eV": -3.7}, "Mo 4d": {"electrons_per_atom": 3.7, "centre_eV": -3.93, "lower_mark_eV": -7.6, "upper_mark_eV": -0.2}, "Sb 5s": {"electrons_per_atom": 0.8, "centre_eV": -10.16, "lower_mark_eV": -10.7, "upper_mark_eV": -5.8}, "Sb 5p": {"electrons_per_atom": 1.1, "centre_eV": -6.9, "lower_mark_eV": -8.1, "upper_mark_eV": -4.5}, "O 2p": {"electrons_per_atom": 5.0, "centre_eV": -4.78, "lower_mark_eV": -7.7, "upper_mark_eV": -3.0}}, "shares_within_0.3_eV_of_the_valence_band_top_percent": {"Mo 4d": 64, "O 2p": 28, "Sb 5p": 2, "In 5p": 1, "Sb 5s": 1, "In 5s": 1, "the rest": 3}, "shares_within_0.3_eV_of_the_conduction_band_bottom_percent": {"Mo 4d": 68, "O 2p": 26, "Sb 5p": 1, "In 5p": 1, "the rest": 3}, "shares_of_the_highest_filled_state_percent": {"Mo 4d": 62, "O 2p": 32, "In 5s": 1, "Sb 5p": 1, "Sb 5s": 1, "the rest": 3}, "shares_of_the_lowest_empty_state_percent": {"Mo 4d": 69, "O 2p": 23, "Sb 5p": 2, "In 5p": 2, "In 5s": 1, "Sb 5s": 1, "the rest": 4}}, "structure": {"cell": {"a": 4.741, "c": 9.609}, "sites": [["In", "2a", 0, 0, 0], ["Mo", "2a", 0, 0, 0.3323], ["Sb", "2a", 0, 0, 0.6665], ["O", "4c", 0.1843, 0.1843, 0.5017], ["O", "4c", 0.2004, 0.2004, 0.8227], ["O", "4c", 0.2033, 0.2033, 0.1733]], "relaxed_in": "r²SCAN", "starting_structure": "a calculated one from the Alexandria database"}, "ground_state": {"method": "r²SCAN", "program": "our DFT code", "energy_above_hull_meV_per_atom": 65, "magnetic_order": "antiferromagnetic"}, "notes_on_the_results": {"notes": ["The remaining notes are on the crystal's structure and ground state.", "In its magnetic order, a distortion strains the crystal by up to 0.6% and shifts atoms by up to 0.03 Å, which is averaged out in the structure that is given.", "Without a U, the gap in r²SCAN of a compound with moments on an open d shell can be several times too narrow."]}, "run_times": {"this_property": ["Our DFT code, r²SCAN single point with density of states (36 atoms, 54 k-points, 432-point k-mesh for the density of states, spin-polarised): 6.8 min on 16 vCPUs (AMD EPYC)."]}}